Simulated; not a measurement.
{"formula": "Ba2La2O5", "space_group": "Pnma", "property": "effective masses", "method": {"name": "r²SCAN without spin–orbit coupling or phonons, as the bare bands' conductivity masses, averaged over each edge's carriers at 300 K", "program": "The DFT code and BoltzTraP2 26.3.1", "known_error": "In our tests against HSE06 with spin–orbit coupling, r²SCAN's mean masses were 8% off for the electrons of 12 semiconductors and 13% off for the holes of nine, which were mostly too light."}, "notes": ["A carrier's mass is the harmonic mean over directions.", "The distance to the next band is the least at one k-point, among the states within 0.1 eV of the edge.", "Values are capped at 50 mₑ. A heavier mass is only rough, and the interpolation's noise can make it far too light.", "Coordinates of k are in the reciprocal axes of the conventional cell.", "The remaining notes are on the crystal's structure and ground state.", "The gap in r²SCAN is typically 20 to 30% too narrow, by our tests."], "caution": "Some of these results are doubtful; see the notes after them.", "values": {"electron_mass_mₑ": 0.61, "electron_masses_by_direction_mₑ": {"along a": 0.58, "along c": 0.59, "along b": 0.66}, "electron_density_of_states_mass_mₑ": 0.58, "effective_density_of_conduction_states_at_300_K_per_cm3": 1.1e+19, "conduction_bottom_at": "Γ", "distance_to_the_next_conduction_band_eV": 0.17, "hole_mass_mₑ": 1.2, "hole_masses_by_direction_mₑ": {"along c": 0.82, "along a": 0.84, "along b": "over 50"}, "hole_density_of_states_mass_mₑ": 12, "effective_density_of_valence_states_at_300_K_per_cm3": 1.1e+21, "valence_top_at": "zone-boundary point k = (0.5, 0, 0.5)", "distance_to_the_next_valence_band_eV": 0.0}, "structure": {"cell": {"a": 6.579, "b": 17.229, "c": 6.58}, "sites": [["Ba", "8d", 0.0437, 0.1115, 0.4847], ["La", "4a", 0, 0, 0], ["La", "4c", 0.0596, 0.25, 0.9545], ["O", "4c", 0.4094, 0.25, 0.8643], ["O", "8d", 0.0501, 0.6396, 0.8991], ["O", "8d", 0.2044, 0.5255, 0.2956]], "relaxed_in": "r²SCAN", "starting_structure": "a calculated one from the Alexandria database"}, "ground_state": {"method": "r²SCAN", "program": "dft", "energy_above_hull_meV_per_atom": 70, "magnetic_order": "none"}, "notes_on_the_results": {"notes": ["Holes, whose edge lies at the zone-boundary point k = (0.5, 0, 0.5): 0.82 mₑ along c, 0.84 along a and over 570 along b, with a harmonic mean of 1.24. Their density-of-states mass, with all bands and valleys, is 12.4 mₑ. Four bands meet at the edge.", "With spin–orbit coupling the valence top is at Γ, so the holes' masses may differ from these.", "The remaining notes are on the crystal's structure and ground state.", "Another structure of this formula, one built by analogy in space group Pbam, lies 12 meV per atom below the crystal."]}, "run_times": {"this_property": ["r²SCAN single point with band energies, 6 runs (36 atoms, 18 k-points): from 24 s (bands at 24 k-points) to 2.4 min (bands at 320 k-points) on 16 vCPUs (AMD EPYC), summing to 9.8 min.", "r²SCAN single point with band energies (36 atoms, 18 k-points, bands at 1 k-point): 54 s on 4 vCPUs (AMD EPYC).", "BoltzTraP2, band interpolation and Boltzmann transport (36 atoms, 6 bands, 626 irreducible k-points): 10 s on 4 vCPUs (AMD EPYC).", "Together these used 2.7 vCPU-hours."]}}